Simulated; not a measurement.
{"formula": "RbHgBeF6", "space_group": "C2", "property": "electric field gradients and quadrupole couplings", "method": {"name": "r²SCAN", "program": "dft", "known_error": "These runs use the DFT code's usual PAW data, as the ground state did."}, "notes": ["The gradients are for atoms at rest. Vzz is the tensor's principal value of largest size. A coupling is the size of eQVzz/h, for the isotope's tabulated quadrupole moment Q (Stone, IAEA, INDC(NDS)-0833, 2021). A site's number counts its element's sites in the structure's order.", "Spin–orbit coupling is left out, which can move the gradients at and beside Hg. In our tests it moved some heavy elements' by next to nothing, and Bi's in Bi₂Se₃ by over half.", "We haven't compared a gradient at Hg with measurement, so the known error doesn't cover it.", "The gradients are those of the magnetic state, whose order, uneven filling of the orbitals or slight distortion can give a site a gradient or an asymmetry that the structure's symmetry forbids. Where it makes a site's atoms differ, the largest is given. An NQR line leaves out the hyperfine field of that order, which would split it.", "The remaining notes are on the crystal's structure and ground state.", "r²SCAN can choose the wrong magnetic order, or give one to a crystal that really has none."], "caution": "Some of these results are doubtful; see the notes after them.", "values": {"sites": {"Rb": {"Vzz_1e21_V_per_m2": 3.22, "asymmetry": 0.34, "isotope": "87Rb", "quadrupole_coupling_size_MHz": 10.4, "highest_NQR_line_MHz": 5.3}, "Hg": {"Vzz_1e21_V_per_m2": -9.32, "asymmetry": 0.47, "Vzz_axis": "at 13° to its shortest bond (to F)", "isotope": "201Hg", "quadrupole_coupling_size_MHz": 87.2, "highest_NQR_line_MHz": 45.1}, "Be": {"Vzz_1e21_V_per_m2": 0.109, "asymmetry": 0.98, "isotope": "9Be", "quadrupole_coupling_size_MHz": 0.14, "highest_NQR_line_MHz": 0.08}, "F1": {"Vzz_1e21_V_per_m2": -5.26, "asymmetry": 0.65}, "F2": {"Vzz_1e21_V_per_m2": 10.1, "asymmetry": 0.72}, "F3": {"Vzz_1e21_V_per_m2": 22.9, "asymmetry": 0.08}}}, "structure": {"cell": {"a": 5.389, "b": 9.197, "c": 5.885, "beta": 92.06}, "sites": [["Rb", "2a", 0, 0, 0], ["Hg", "2b", 0, 0.2916, 0.5], ["Be", "2b", 0, 0.6155, 0.5], ["F", "4c", 0.1822, 0.5164, 0.3772], ["F", "4c", 0.1612, 0.7127, 0.6672], ["F", "4c", 0.1703, 0.2895, 0.8064]], "relaxed_in": "r²SCAN", "starting_structure": "a calculated one from the Alexandria database"}, "ground_state": {"method": "r²SCAN", "program": "dft", "energy_above_hull_meV_per_atom": 49, "magnetic_order": "antiferromagnetic"}, "notes_on_the_results": {"notes": ["Where the asymmetry is near 1, Vzz's sign and axis say little.", "The remaining notes are on the crystal's structure and ground state.", "The crystal's relaxation moved far from the starting structure.", "Where a spin is spread over several atoms, as here, the gap in r²SCAN was typically about half of HSE06's in our tests."]}, "run_times": {"this_property": ["r²SCAN single point with electric field gradients (18 atoms, 128 k-points, spin-polarised): 31 s on 4 vCPUs (Intel Xeon)."]}}